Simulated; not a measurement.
{"material": "amorphous Nb₀.₈Ti₀.₂O₁.₄₆N₀.₆₃ on 4H-SiC", "family": "amorphous insulators on GaN and silicon carbide", "design": {"channel": "4H-SiC", "host": "Nb", "guest": "Ti", "share": 0.2, "nitrogen": 0.3}, "what": "band alignment of amorphous Nb₀.₈Ti₀.₂O₁.₄₆N₀.₆₃ on 4H-SiC(0001)", "method": "The line-up is the mean of 10 stacks in r²SCAN, and the insulator's edges are the median of 6 vibrating cells in dielectric-dependent PBE0. All were quenched with the learned potential PET-MAD. The channel's edges are HSE06's, with spin–orbit coupling. The code is our DFT code, but for the channel's lattice and spin–orbit shift and the permittivity, which are VASP's. The interfaces are abrupt, with no interlayer. A stack has a gap if r²SCAN gives it over 0.3 eV at its one k-point. The others are averaged in, and the barriers are unsound if they are the majority. The optical permittivity is from r²SCAN in VASP.", "check_against_measurements": {"summary": "Barriers for holes were compared with 18 photoemission values from three groups, mostly of simple oxides on GaN. A change of insulator within one group's values was 0.63 eV off, against 1.03 eV for predicting no change, but among the metal oxides alone it was hardly better than predicting no change. Barriers for electrons failed the same check (1.6 eV off, no better than no change), and oxynitrides, the interface's own dipole and the other properties are unchecked.", "properties": {"barrier for holes": {"bar": "missed, with an error in a change of 0.63 eV, where 0.5 was allowed and predicting no change gives 1.03", "least_change_taken_as_resolved": "0.65 eV"}}, "failed": {"barrier for electrons": "an error in a change of 1.63 eV, against a bar of 0.50 and 1.60 for predicting no change"}}, "known_limit": "Against 12 measured cases on GaN and SiC, ten of this method's conduction edges were within about 0.8 eV, as often high as low. MgO's was about 3 eV too low, and that of an oxide of Al and Ti 1.5 eV too high. So a change in the barrier for electrons between insulators was no better than predicting none.", "caveats": ["By our own rule, a cell is partly crystallised if its cations' strongest Bragg peak is over half a perfect crystal's. Glassy ones have 0.15 to 0.4 of it, and some lie between.", "The hybrid's gaps of these glasses can miss those of real films by about 2 eV either way. Silica's is 9.9 eV against a measured 8.9 (Afanas'ev and Stesmans, 2000), and MgO's barriers on GaN are 2.3 eV for holes and 0.1 for electrons, against a measured 1.2 and 2.8 (Supardan and colleagues, 2019)."], "percent_of_stacks_with_a_gap": 90.0, "channel_gap_ev": 3.137, "values": {"electron_barrier_ev": -0.852, "hole_barrier_ev": 1.013, "insulator_gap_ev": 3.298}, "standard_errors_of_sampling": {"electron_barrier_ev": 0.072, "hole_barrier_ev": 0.075, "insulator_gap_ev": 0.074}, "partly_crystallised_but_counted_with_the_rest": {"stacks": "0 of 10", "cells_of_the_glass": "0 of 6"}, "definitions": "The barrier for holes is the channel's valence edge less the insulator's, and that for electrons is the insulator's conduction edge less the channel's. By our own rule, the glass's valence edge passes over one filled level for every 20 anions, which in oxides usually puts it 0.2 to 0.7 eV under the highest, and with nitrogen can put it further. Its conduction edge passes over up to as many empty levels that are spread over fewer than ten atoms.", "run_times": ["r²SCAN and HSE06 on the channel's crystal in our DFT code (8 atoms): 8 s on 16 vCPUs (Intel Xeon).", "melt, quench and vibrations of the glass with PET-MAD, 6 runs (108 atoms): 1,776 to 2,561 s each on 4 vCPUs (AMD EPYC).", "r²SCAN relaxation of the glass in our DFT code, 6 runs (108 atoms): 323 to 828 s each on 16 vCPUs (AMD EPYC, Intel Xeon).", "levels of the glass in our DFT code, once with HSE06 and twice with dielectric-dependent PBE0, 6 runs (108 atoms): 429 to 941 s each on 16 vCPUs (AMD EPYC, Intel Xeon).", "melt and quench of the insulator on the channel with PET-MAD, 10 runs (271 atoms): 695 to 1,587 s each on 16 vCPUs (AMD EPYC, Intel Xeon).", "r²SCAN relaxation of the stack in our DFT code, 10 runs (367 atoms): 182 to 690 s each on 16 vCPUs (AMD EPYC, Intel Xeon)."]}